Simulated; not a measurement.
{"formula": "Ca3Cu2Ga2", "space_group": "Pbcm", "property": "electric field gradients and quadrupole couplings", "method": {"name": "r²SCAN", "program": "dft", "known_error": "In our tests on 74 crystals, 83 quadrupole couplings of various elements lay typically 10% from the measured ones, and within 25% four times in five, though small ones can be far off."}, "notes": ["The gradients are for atoms at rest. Vzz is the tensor's principal value of largest size. A coupling is the size of eQVzz/h, for the isotope's tabulated quadrupole moment Q (Stone, IAEA, INDC(NDS)-0833, 2021). A site's number counts its element's sites in the structure's order."], "caution": "Some of these results are doubtful; see the notes after them.", "structure": {"cell": {"a": 5.677, "b": 8.165, "c": 13.269}, "sites": [["Ca", "4d", 0.1548, 0.2383, 0.25], ["Ca", "8e", 0.3646, 0.6144, 0.6025], ["Cu", "8e", 0.1153, 0.5275, 0.0861], ["Ga", "4c", 0.13, 0.25, 0], ["Ga", "4d", 0.3242, 0.5853, 0.25]], "relaxed_in": "r²SCAN", "starting_structure": "a calculated one from the Alexandria database"}, "values": {"sites": {"Ca1": {"Vzz_1e21_V_per_m2": -1.87, "asymmetry": 0.9, "isotope": "43Ca", "quadrupole_coupling_size_MHz": 1.85, "highest_NQR_line_MHz": 0.361}, "Ca2": {"Vzz_1e21_V_per_m2": 2.24, "asymmetry": 0.94, "isotope": "43Ca", "quadrupole_coupling_size_MHz": 2.21, "highest_NQR_line_MHz": 0.429}, "Cu": {"Vzz_1e21_V_per_m2": 6.4, "asymmetry": 0.14, "Vzz_axis": "at 88° to its shortest bond (to Ga)", "isotope": "63Cu", "quadrupole_coupling_size_MHz": 34.1, "highest_NQR_line_MHz": 17.1}, "Ga1": {"Vzz_1e21_V_per_m2": -3.58, "asymmetry": 0.63, "isotope": "69Ga", "quadrupole_coupling_size_MHz": 14.8, "highest_NQR_line_MHz": 7.88}, "Ga2": {"Vzz_1e21_V_per_m2": -0.83, "asymmetry": 0.53, "isotope": "69Ga", "quadrupole_coupling_size_MHz": 3.44, "highest_NQR_line_MHz": 1.8}}}, "ground_state": {"method": "r²SCAN", "program": "dft", "energy_above_hull_meV_per_atom": 1, "magnetic_order": "none"}, "notes_on_the_results": {"notes": ["Among the atoms of Cu, Vzz lies along 4 different directions.", "By Löwdin's projections, Cu's d orbitals hold 9.73 electrons, and dxy + dx²−y² − (dxz + dyz)/2 − dz² is −0.05, with z along the axis of Vzz. These counts move charge from anions to cations, so they compare only between sites with like neighbours, and to about 0.03 electron. A positive imbalance makes Vzz more positive, but uneven p orbitals, which aren't counted, often outweigh it.", "At Ca1, Ca2, Ga1 and Ga2, a coarser mesh of k-points may change the gradient by up to a quarter, or by 0.04 × 10²¹ V/m² where it is small.", "Where the asymmetry is near 1, Vzz's sign and axis say little."]}, "run_times": {"this_property": ["r²SCAN single point with electric field gradients, 2 runs (28 atoms): 45 s (108 k-points) and 70 s (168 k-points) on 16 vCPUs (Intel Xeon).", "r²SCAN single point (28 atoms, 150 k-points): 63 s on 16 vCPUs (Intel Xeon).", "Together these used 47 vCPU-minutes."]}}